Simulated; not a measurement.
{"formula": "Rh4CuZn5", "space_group": "P4/mmm", "property": "optical response and colour of a metal", "method": {"name": "r²SCAN", "program": "dft", "known_error": "In our tests on 21 metals, its reflectance near 633 nm missed the measured one by 4 percentage points in the median, but by 19 to 28 in copper, TiN and AuAl₂, and in an earlier test by 38 in VN."}, "notes": ["The spectrum is that of independent particles, without local fields or spin–orbit coupling. The free electrons' damping isn't calculated, but taken as 0.1 eV. The transitions between bands are smeared by 0.1 eV, and their lifetimes, which would smooth peaks and dips, are left out.", "A reflectance is a flat surface's at normal incidence, and the colour is that of its mirror reflection in daylight. They and ε are means over polarisations. The film is free-standing and has that mean ε, and the sunlight is AM1.5G. The sphere is far smaller than the wavelength, and a value for a range is a mean over photon energy.", "The lowest plasmon is taken as the first energy at which ε₁ rises through zero with an ε₂ under 2, or under 5 if that zero is sharp. The strongest peak of energy loss can lie far higher. Over 8 eV ε₁ often grazes zero, so the plasmon can be many eV wide, and another zero could have counted. Its energy hasn't been tested against measurement."], "values": {"unscreened_plasma_energy_of_free_electrons_eV": 5.91, "least_unscreened_plasma_energy_over_polarisations_eV": 5.04, "polarisation_of_plasmon_and_onset": "across c", "lowest_plasmon_eV": 18.09, "interband_onset_eV": null, "reflectance_percent": {"450 nm": 56, "550 nm": 54, "633 nm": 55, "650 nm": 55}, "permittivity_at_633_nm": {"ε1": -3.4, "ε2": 17}, "interband_ε2": {"0.5 eV": 45, "0.75 eV": 29, "1 eV": 21, "1.25 eV": 17, "1.5 eV": 16, "2 eV": 16, "3 eV": 10, "5 eV": 5.3}, "plasmonic_quality_−ε1/ε2_at_633_nm": 0.2, "colour_CIELAB": {"L*": 79, "a*": 1, "b*": -1, "C*": 2}, "sunlight_absorbed_by_an_opaque_piece_percent": 36, "daylight_through_a_10_nm_film_percent": 26, "width_of_hyperbolic_range_eV": 0.0, "absorption_of_a_small_sphere_in_water_um2_per_um3": {"400 to 700 nm": 19, "700 to 1350 nm": 6.4}, "mean_interband_ε2_from_800_to_2500_nm": 23}, "structure": {"cell": {"a": 3.005, "c": 14.554}, "sites": [["Rh", "2g", 0, 0, 0.1938], ["Rh", "2g", 0, 0, 0.3987], ["Cu", "1a", 0, 0, 0], ["Zn", "1d", 0.5, 0.5, 0.5], ["Zn", "2h", 0.5, 0.5, 0.0973], ["Zn", "2h", 0.5, 0.5, 0.2976]], "relaxed_in": "r²SCAN", "starting_structure": "a calculated one from the Alexandria database"}, "ground_state": {"method": "r²SCAN", "program": "dft", "energy_above_hull_meV_per_atom": 29, "magnetic_order": "none"}, "notes_on_the_results": {"notes": ["The free electrons' plasma energy is 5.91 eV (6.3 across c and 5.0 along c). The plasmon is given for light polarised across c, where the crystal conducts best. That polarisation's ε₁ first rises through zero at 4.70 eV, but with an ε₂ of 5.4 that is too damped to count as a plasmon. The lowest zero that is sharp, or has little loss, is the plasmon at 18.09 eV.", "Up to 8 eV, the mean ε₂ of the transitions between bands has a local peak of 7.3 at 5.7 eV. For light polarised across c, the ε₂ of the transitions between bands is already over 1 at 0.3 eV, the lowest energy that is looked at, so no onset is given. A clear window, in which it stays under 1 just above the plasmon, is looked for only where the plasmon lies under 5 eV.", "Between 0.5 and 5 eV, a small sphere of it in water absorbs with its most prominent peak at 4.39 eV, where its cross-section for each volume is 66 μm² per μm³ and ε is −0.95 + 5.1i for the polarisation that absorbs most. The sphere's plasmon needs ε₁ near −3.5 and a small ε₂.", "From 6.48 eV to 6.79 eV, ε₁ is negative for one polarisation and positive for another, and that is the widest of several such stretches. But to count as hyperbolic it has to be larger in size than ε₂ in both, and no such range is 0.05 eV wide. Within that stretch it comes nearest at 6.60 eV, where ε is 0.12 + 5.2i across c and −0.69 + 4.2i along c."]}, "run_times": {"this_property": ["r²SCAN single point with independent-particle optics (10 atoms, 484 k-points, 242-point k-mesh for the optics, 138 bands, k·p interpolation between the k-points): 2.2 min on 4 vCPUs (AMD EPYC)."]}}